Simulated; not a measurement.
{"formula": "Y2AcS4", "space_group": "Cmcm", "property": "plasma frequency and Fermi velocity", "method": {"name": "r²SCAN", "program": "The DFT code and BoltzTraP2 26.3.1", "known_error": "In our tests on 28 metals, its plasma frequencies missed the measured ones by 13% in the median and were mostly too high, most of all in the magnets Fe and FeSn, at 1.7 and 2.6 times the measured."}, "notes": ["BoltzTraP2 interpolated the bands from 124 irreducible k-points. The sums over the Fermi surface are at 300 K, without spin–orbit coupling. The plasma frequency is Drude's, unscreened. All electrons are taken to have one mean free path λ, which isn't calculated. Correlations that make electrons heavier are left out."], "structure": {"cell": {"a": 3.996, "b": 13.015, "c": 13.358}, "sites": [["Y", "8f", 0, 0.3705, 0.0639], ["Ac", "4c", 0, 0.1194, 0.25], ["S", "4a", 0, 0, 0], ["S", "4c", 0, 0.4507, 0.25], ["S", "8f", 0, 0.2697, 0.6164]], "relaxed_in": "r²SCAN", "starting_structure": "a calculated one from the Alexandria database"}, "values": {"plasma_frequency_eV": 2.52, "rms_fermi_velocity_1e5_m_per_s": 4.8, "resistivity_times_mean_free_path_1e-16_ohm_m2": 42.2, "lowest_plasma_frequency_eV": 1.55, "highest_plasma_frequency_eV": 3.7, "resistivity_times_mean_free_path_along_best_axis_1e-16_ohm_m2": 22.0, "resistivity_times_mean_free_path_along_worst_axis_1e-16_ohm_m2": 99.4}, "ground_state": {"method": "r²SCAN", "program": "dft", "energy_above_hull_meV_per_atom": 2, "magnetic_order": "none"}, "notes_on_the_results": {"notes": ["The plasma frequency is 3.70 eV along a, 1.69 along c and 1.55 along b, with a root mean square of 2.52. On their own k-mesh, these sums have 0.26 states per eV and atom at the Fermi level.", "The resistivity times λ is 22.0 × 10⁻¹⁶ Ω m² along a, 64.0 along c and 99.4 along b, with a harmonic mean of 42.2."]}, "run_times": {"this_property": ["r²SCAN single point with band energies, 3 runs (14 atoms, 180 k-points): from 12 s (bands at 54 k-points) to 46 s (bands at 124 k-points) on 16 vCPUs (Intel Xeon), summing to 1.7 min.", "BoltzTraP2, band interpolation and Boltzmann transport, 2 runs (14 atoms, 4 bands): 2 s (54 irreducible k-points) and 2 s (124 irreducible k-points) on 4 vCPUs (AMD EPYC).", "Together these used 28 vCPU-minutes."]}}